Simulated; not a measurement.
{"formula": "AgCrSe2", "space_group": "R3m", "property": "magnetocrystalline anisotropy and orbital moments", "method": {"name": "r²SCAN with spin–orbit coupling, in the projected form, by second variation", "program": "dft", "known_error": "On insulators with first-row d³ or high-spin d⁵ ions in our tests, it missed the measured anisotropy by up to 0.35 meV per magnetic atom. On eight of those in the DFT code, second variation missed by up to 0.13 meV, which was half of that crystal's measured value, and gave the wrong sign for one with a tiny anisotropy. r²SCAN has no unique form for spins that can tilt. On 60 random magnets with small cells, in the DFT code but with older PAW data and coarser k-meshes, the spin–orbit part in its multicollinear form, which we trust less, differed from the projected form's by a median of 21%, and had the other sign for 6. In the projected form, second variation came within 10% of self-consistent runs for 56 of the 58 of those that had both."}, "notes": ["The anisotropy is for 0 K, and includes the dipolar energy. We haven't tested the orbital moments against measurements.", "An element's sites are numbered as they come in the structure.", "The remaining notes are on the crystal's structure and ground state.", "A crystal with this formula and space group has been made, but this one began from another, predicted structure, and needn't have the same arrangement of atoms.", "r²SCAN can choose the wrong magnetic order, or give one to a crystal that really has none."], "caution": "Some of these results are doubtful; see the notes after them.", "structure": {"cell": {"a": 3.708, "c": 20.173}, "sites": [["Ag", "3a", 0, 0, 0], ["Cr", "3a", 0, 0, 0.1649], ["Se", "3a", 0, 0, 0.5681], ["Se", "3a", 0, 0, 0.7625]], "relaxed_in": "r²SCAN", "starting_structure": "a calculated one from the Alexandria database"}, "values": {"anisotropy_constant_MJ_per_m3": -0.088, "anisotropy_energy_meV_per_magnetic_atom": -0.044, "easy_plane_at_right_angles_to": "c", "direction_is_clear_of_the_known_error": false, "spin_magnetisation_T": 0.44, "orbital_moments_μB": {"spins along c": {"Ag": 0.002, "Cr": -0.001, "Se1": 0.005, "Se2": 0.005}, "spins along a": {"Ag": 0.002, "Cr": -0.005, "Se1": 0.004, "Se2": 0.004}}}, "measured": ["Measured: saturation moment per atom 0.7 μB (hexagonal delafossite-type, polar R3m, single crystal, in a saturating field, pulsed-field magnetization)."], "ground_state": {"method": "r²SCAN", "program": "dft", "energy_above_hull_meV_per_atom": 44, "magnetic_order": "ferromagnetic"}, "notes_on_the_results": {"notes": ["Spin–orbit coupling is added to the collinear state by second variation. In r²SCAN the spin moments within atomic spheres are Cr 2.96, Se1 −0.10, Se2 −0.09 μB. Without spin–orbit coupling, and on a rough k-mesh, the gap is about 0.5 eV.", "The spins come out lying in the plane at right angles to c. Along c they cost 0.044 meV per magnetic atom more, so K = −0.088 MJ/m³, to within about 0.035 from the k-points and their smearing. K is less than semilocal functionals usually miss by in an insulator, so which direction is easier isn't settled.", "In meV per magnetic atom, the energy along a less that along c is made of +0.001 from spin–orbit coupling in second variation and −0.045 from the dipolar fields between the atoms (without a sample's shape). Half the change in each element's spin–orbit energy is Ag +0.002, Cr −0.015, Se +0.015. That splits what two elements cause together equally between them, and would add up to the first part if second order were exact.", "Orbital moments are means over a site's atoms, projected on orthogonalised (Löwdin) atomic orbitals, in second variation, and positive where parallel to the atom's spin.", "The anisotropy field 2|K|/M would be 0.51 T, but no field, magnetic hardness or energy product is given as a value, since K's sign isn't settled.", "The elements' parts nearly cancel, so second variation may be far off a self-consistent result.", "The dipolar part is summed over the spin density of the run without spin–orbit coupling. It leaves out each atom's field on itself, taking an atom to be all the points that lie nearest to it. With touching spheres as the atoms, it would be −0.044 meV per magnetic atom, in place of −0.045.", "In its projected form, r²SCAN sees the spin density only along the direction that is being tested, so a tilt of the spins away from that direction has no exchange field.", "By the DFT code's own check, second variation's spin–orbit part may be off even in sign, through terms of higher order in the coupling or too coarse a k-mesh.", "The finest k-mesh has 2,048 points, with a smearing of 0.05 eV. The directions are compared by their free energies at that smearing. The PAW data and the cutoff, of 528 eV, are the defaults of the DFT code.", "The remaining notes are on the crystal's structure and ground state.", "The crystal lies 44 meV per atom above another structure of this formula, a measured one (COD 9012117) in space group R3m too but with its atoms arranged differently.", "Without a U, the gap in r²SCAN of a compound with moments on an open d shell can be several times too narrow."]}, "run_times": {"this_property": ["r²SCAN single point (4 atoms, 256 k-points, spin-polarised): 12 s on 4 vCPUs (Intel Xeon).", "NumPy and SciPy, dipolar sum over the spin density: 2 s on 4 vCPUs (Intel Xeon).", "r²SCAN single point with force-theorem magnetic anisotropy, continued from the converged state (4 atoms, 256 k-points, 2,048-point k-mesh for the non-self-consistent bands, spin-polarised): 78 s on 4 vCPUs (Intel Xeon).", "Together these used 6.1 vCPU-minutes."]}}